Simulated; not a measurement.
{"formula": "Ba3Al2Sn3", "space_group": "Cmcm", "property": "orbital make-up of the electronic states", "method": {"name": "r²SCAN, with Löwdin's projections of the states", "program": "our DFT code", "known_error": "In our tests on 61 crystals, our DFT code and VASP agreed within 0.05 eV on a centre and 1 point on a share nine times in ten, but another choice of orbitals often changes a share by 10 to 60% of itself, and typically moves a centre by 0.1 eV, or by 0.3 for an early metal's d and 0.7 for a metal's p."}, "notes": ["Our DFT code projects the states on free atoms' orbitals, made orthogonal by Löwdin's method, and our own script averages over energy, so counts and shares are approximate.", "A shell's centre is the mean energy of the middle 80% of its filled states, over all its element's atoms, and its marks are the means around their 10% and 90% points. Its count includes its share of the bonds, so a formally empty shell has one too.", "Energies are from the Fermi level, and states are counted down to −17 eV. A shell may have gaps between its marks, so its centre is a mean and needn't be a level. Weight in a distant band can pull a mark far out, and the centre too.", "Densities of states are of both spins, and are converged to about 5%, except beside narrow peaks and in dips. Those at the Fermi level are averaged over about 0.1 eV, so beside a steep edge they take in its tail.", "The rest of the states lies in shells that aren't named, such as most elements' outer s, or in no orbital, as between the atoms. Most metals' empty p shells aren't projected on, so their neighbours' counts and shares take in part of that weight.", "The empty d shell of Ba is projected on for the shares, and not for the counts.", "The d shell of Ba is wide enough to take in part of the neighbours' states, so its weight at the Fermi level can be too high.", "These states are calculated without spin–orbit coupling, which would split Ba 5p and Sn 5p."], "values": {"filled_shells": {"Ba 5p": {"electrons_per_atom": 6.0, "centre_eV": -14.22, "lower_mark_eV": -14.5, "upper_mark_eV": -13.9}, "Al 3p": {"electrons_per_atom": 2.3, "centre_eV": -3.25, "lower_mark_eV": -8.5, "upper_mark_eV": -1.1}, "Sn 5s": {"electrons_per_atom": 1.5, "centre_eV": -7.23, "lower_mark_eV": -8.9, "upper_mark_eV": -3.4}, "Sn 5p": {"electrons_per_atom": 3.5, "centre_eV": -2.11, "lower_mark_eV": -5.4, "upper_mark_eV": -0.6}}, "states_at_the_fermi_level_per_eV_per_atom": 0.26, "mean_states_per_eV_per_atom_in_ranges_from_the_fermi_level": {"−1.5 to 0 eV": 0.48, "−0.3 to 0 eV": 0.27, "0 to 0.3 eV": 0.33, "0 to 1.5 eV": 0.61}, "shares_at_the_fermi_level_percent": {"Ba 5d": 43, "Sn 5p": 31, "Al 3p": 12, "Sn 5s": 3, "the rest": 11}, "states_at_the_fermi_level_per_eV_per_atom_of_its_element": {"Ba 5d": 0.3, "Al 3p": 0.13, "Sn 5s": 0.02, "Sn 5p": 0.21}}, "structure": {"cell": {"a": 4.905, "b": 13.201, "c": 16.386}, "sites": [["Ba", "4c", 0, 0.1495, 0.25], ["Ba", "8f", 0, 0.431, 0.1037], ["Al", "8f", 0, 0.264, 0.6], ["Sn", "4c", 0, 0.8486, 0.25], ["Sn", "8f", 0, 0.1505, 0.0452]], "relaxed_in": "r²SCAN", "starting_structure": "a calculated one from the Alexandria database"}, "ground_state": {"method": "r²SCAN", "program": "our DFT code", "energy_above_hull_meV_per_atom": 35, "magnetic_order": "none"}, "notes_on_the_results": {"notes": ["Within 1.5 eV of the Fermi level the density of states, per eV and atom and averaged over about 0.1 eV, is highest (0.91) at +1.40 eV. Within 1.5 eV of the Fermi level it is lowest (0.24) at −0.05 eV."]}, "run_times": {"this_property": ["Our DFT code, r²SCAN single point with density of states, 2 runs (16 atoms, 192 k-points, 784-point k-mesh for the density of states): 68 to 78 s each on 16 vCPUs (AMD EPYC).", "Of these, the runs added for the analysis of the shells (methods run: r²SCAN) used 18 vCPU-minutes.", "Of these, the runs added for the analysis of the Fermi level (methods run: r²SCAN) used 21 vCPU-minutes.", "A calculation may also rest on runs that weren't added for it."]}}